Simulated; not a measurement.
{"formula": "Ba8P5", "space_group": "C2/m", "property": "orbital make-up of the electronic states", "method": {"name": "r²SCAN+rVV10, with Löwdin's projections of the states", "program": "our DFT code", "known_error": "In our tests on 61 crystals, our DFT code and VASP agreed within 0.05 eV on a centre and 1 point on a share nine times in ten, but another choice of orbitals often changes a share by 10 to 60% of itself, and typically moves a centre by 0.1 eV, or by 0.3 for an early metal's d and 0.7 for a metal's p."}, "notes": ["Our DFT code projects the states on free atoms' orbitals, made orthogonal by Löwdin's method, and our own script averages over energy, so counts and shares are approximate.", "A shell's centre is the mean energy of the middle 80% of its filled states, over all its element's atoms, and its marks are the means around their 10% and 90% points. Its count includes its share of the bonds, so a formally empty shell has one too.", "Energies are from the Fermi level, and states are counted down to −17 eV. A shell may have gaps between its marks, so its centre is a mean and needn't be a level. Weight in a distant band can pull a mark far out, and the centre too.", "Densities of states are of both spins, and are converged to about 5%, except beside narrow peaks and in dips. Those at the Fermi level are averaged over about 0.1 eV, so beside a steep edge they take in its tail.", "The rest of the states lies in shells that aren't named, such as most elements' outer s, or in no orbital, as between the atoms. Most metals' empty p shells aren't projected on, so their neighbours' counts and shares take in part of that weight.", "The empty d shell of Ba is projected on for the shares, and not for the counts.", "The d shell of Ba is wide enough to take in part of the neighbours' states, so its weight at the Fermi level can be too high.", "These states are calculated without spin–orbit coupling, which would split Ba 5p."], "caution": "The crystal's structure or ground state is in some doubt; see the notes after the results.", "structure": {"cell": {"a": 15.108, "b": 9.333, "c": 10.715, "beta": 131.1}, "sites": [["Ba", "4i", 0.004, 0, 0.6996], ["Ba", "4i", 0.4637, 0, 0.6657], ["Ba", "8j", 0.2224, 0.2186, 0.1684], ["P", "2a", 0, 0, 0], ["P", "4h", 0, 0.2631, 0.5], ["P", "4i", 0.2856, 0, -0.0006]], "relaxed_in": "r²SCAN+rVV10", "starting_structure": "a calculated one from the Alexandria database"}, "values": {"filled_shells": {"Ba 5p": {"electrons_per_atom": 6.0, "centre_eV": -13.7, "lower_mark_eV": -14.0, "upper_mark_eV": -13.4}, "P 3p": {"electrons_per_atom": 4.9, "centre_eV": -1.39, "lower_mark_eV": -2.1, "upper_mark_eV": -0.9}}, "states_at_the_fermi_level_per_eV_per_atom": 0.21, "mean_states_per_eV_per_atom_in_ranges_from_the_fermi_level": {"−1.5 to 0 eV": 0.99, "−0.3 to 0 eV": 0.2, "0 to 0.3 eV": 0.2, "0 to 1.5 eV": 0.63}, "shares_at_the_fermi_level_percent": {"Ba 5d": 50, "P 3p": 16, "the rest": 34}, "states_at_the_fermi_level_per_eV_per_atom_of_its_element": {"Ba 5d": 0.17, "P 3p": 0.089}}, "ground_state": {"method": "r²SCAN+rVV10", "program": "our DFT code", "energy_above_hull_meV_per_atom": 98, "magnetic_order": "ferromagnetic", "kind_of_order_is_decided_in_this_method": false}, "notes_on_the_results": {"notes": ["Within 1.5 eV of the Fermi level the density of states, per eV and atom and averaged over about 0.1 eV, is highest (3.10) at −1.25 eV. It stays above half of that from −1.48 to −1.02 eV. Within 1.5 eV of the Fermi level it is lowest (0.034) at −0.55 eV.", "The remaining notes are on the crystal's structure and ground state.", "The magnetic order is undecided, since a rougher run with opposed spins, which are slight within the atomic spheres, ended near or below parallel spins and wasn't followed up. DFT often gives a metal weak moments that the real one lacks, so this one's may not be real."]}, "run_times": {"this_property": ["Our DFT code, r²SCAN+rVV10 single point with density of states, 2 runs (13 atoms, 5×5×5 k-mesh, 10×10×10 k-mesh for the density of states, spin-polarised): 3.1 to 3.6 min each on 16 vCPUs (AMD EPYC).", "Of these, the runs added for the analysis of the shells (methods run: r²SCAN+rVV10) used 50 vCPU-minutes.", "Of these, the runs added for the analysis of the Fermi level (methods run: r²SCAN+rVV10) used 57 vCPU-minutes.", "A calculation may also rest on runs that weren't added for it."]}}